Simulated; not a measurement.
{"formula": "RbInP2Se7", "space_group": "C2", "property": "Bader charges", "method": {"name": "r²SCAN+rVV10, with Bader's analysis of the density", "program": "our DFT code", "known_error": "In our tests on over 100 crystals, our DFT code's and VASP's mean charges of an element differed by 0.01 e in the median, and by about 0.3 e at most, in perchlorates, where our DFT code's match a calculation with all the electrons."}, "notes": ["Sites are numbered by element in the order of the structure's list, and are given only where an element's atoms differ by 0.05 e or more.", "A Bader charge is not an oxidation state: in a salt it's usually smaller, and in an alloy it also counts how the atoms share the space.", "Our own script averages the atoms' charges, and gives any maximum of the density on a bond between two like atoms of a non-metal or metalloid to those atoms.", "The remaining notes are on the crystal's structure and ground state.", "The gap in r²SCAN+rVV10 is typically 20 to 30% too narrow, by our tests."], "structure": {"cell": {"a": 9.275, "b": 10.407, "c": 6.829, "beta": 101.33}, "sites": [["Rb", "2a", 0, 0, 0], ["In", "2b", 0, 0.5018, 0.5], ["P", "4c", 0.204, 0.1616, 0.5865], ["Se", "2b", 0, 0.031, 0.5], ["Se", "4c", 0.1563, 0.5347, 0.2023], ["Se", "4c", 0.1558, 0.3284, 0.7578], ["Se", "4c", 0.1998, 0.6925, 0.676]], "relaxed_in": "r²SCAN+rVV10", "starting_structure": "a calculated one from the Alexandria database"}, "values": {"mean_charges_e": {"Rb": 0.85, "In": 1.26, "P": 0.52, "Se": -0.45}, "charges_of_unlike_sites_e": {"Se1": -0.29, "Se2": -0.47, "Se3": -0.49, "Se4": -0.46}, "mean_basin_volumes_Å3": {"Rb": 30.0, "In": 16.9, "P": 15.1, "Se": 34.7}}, "ground_state": {"method": "r²SCAN+rVV10", "program": "our DFT code", "energy_above_hull_meV_per_atom": 30, "magnetic_order": "none"}, "run_times": {"this_property": ["Our DFT code, r²SCAN+rVV10 single point with Bader charges (11 atoms, 128 k-points): 14 s on 16 vCPUs (Intel Xeon)."]}}